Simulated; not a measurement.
{"series": "Ions by the loss of OH from VOₙ(OH), in the gas", "what_changes": "the number of O ligands, n", "about": "These values are gathered from the members' own records, and the series may have further members that aren't given here. A pair of members is compared in the methods that have both. The methods disagree on it if two put it in opposite orders, each by more than any stated margin, and it's otherwise too close to tell if one is within that margin. Signs are counted likewise. A percentage is null where the mean size is within the margin. Agreement between methods doesn't show that they're right.", "quantities": [{"quantity": "the threshold at 0 K of dissociative attachment, with the electron on what is lost, in eV", "methods_and_checks": ["A threshold is the least energy that an electron has to bring for the parts at rest, with no barrier or resonance calculated, and a negative one means that the step gives out energy. Single points in PySCF, in a triple-zeta basis with diffuse functions (quadruple zeta for CCSD(T)), on ωB97X-D3(BJ) structures, with a shared spin–orbit shift and, unless the value is vertical, zero-point energy. A member may never have been made. Each ion has the lowest form that any start reached. Other isomers weren't searched for, and may lie lower. Thresholds of attachment aren't checked against measurements."], "members": [{"member": "e⁻ + V(OH) → V + OH⁻", "note": "The methods disagree on the spin of V: the sextet is lower in PBE0-D3(BJ) and r²SCAN-D4, by up to 0.53 eV. The relaxed V is taken as the quartet in every method.", "ωB97M-V": 2.59, "PBE0-D3(BJ)": 3.14, "r²SCAN-D4": 3.34, "B2GP-PLYP-D3(BJ)": 2.51, "CCSD(T)": 2.58}, {"member": "e⁻ + VO(OH) → VO + OH⁻", "ωB97M-V": 2.86, "PBE0-D3(BJ)": 2.68, "r²SCAN-D4": 2.64, "B2GP-PLYP-D3(BJ)": 2.72, "CCSD(T)": 2.78}, {"member": "e⁻ + VO2(OH) → VO2 + OH⁻", "note": "ωB97M-V is 0.35 eV from CCSD(T) for this value, so the main value is unsure.", "ωB97M-V": 2.76, "PBE0-D3(BJ)": 2.87, "r²SCAN-D4": 3.12, "B2GP-PLYP-D3(BJ)": 3.3, "CCSD(T)": 3.11}], "agreement": {"margin": 0.05, "all methods": {"on_each_member's_sign": {"agree": 3, "disagree": 0}, "on_each_pair's_order": {"agree": 0, "disagree": 3}}, "PBE0-D3(BJ) against ωB97M-V": {"on_each_member's_sign": {"agree": 3, "disagree": 0}, "on_each_pair's_order": {"agree": 0, "disagree": 3}, "mean_difference": 0.16, "mean_absolute_difference_as_percent_of_the_mean_size": 10.2, "mean_absolute_difference_in_changes_between_members_as_percent_of_their_mean_size": 270.4}, "r²SCAN-D4 against ωB97M-V": {"on_each_member's_sign": {"agree": 3, "disagree": 0}, "on_each_pair's_order": {"agree": 0, "disagree": 3}, "mean_difference": 0.297, "mean_absolute_difference_as_percent_of_the_mean_size": 16.2, "mean_absolute_difference_in_changes_between_members_as_percent_of_their_mean_size": 359.3}, "B2GP-PLYP-D3(BJ) against ωB97M-V": {"on_each_member's_sign": {"agree": 3, "disagree": 0}, "on_each_pair's_order": {"agree": 2, "disagree": 1}, "mean_difference": 0.107, "mean_absolute_difference_as_percent_of_the_mean_size": 9.3, "mean_absolute_difference_in_changes_between_members_as_percent_of_their_mean_size": 251.9}, "CCSD(T) against ωB97M-V": {"on_each_member's_sign": {"agree": 3, "disagree": 0}, "on_each_pair's_order": {"agree": 2, "disagree": 1}, "mean_difference": 0.0867, "mean_absolute_difference_as_percent_of_the_mean_size": 5.4, "mean_absolute_difference_in_changes_between_members_as_percent_of_their_mean_size": 159.3}}}, {"quantity": "the threshold at 0 K of dissociative ionisation, in eV", "methods_and_checks": ["A threshold is the least energy that an electron has to bring for the parts at rest, with no barrier or resonance calculated, and a negative one means that the step gives out energy. Single points in PySCF, in a triple-zeta basis with diffuse functions (quadruple zeta for CCSD(T)), on ωB97X-D3(BJ) structures, with a shared spin–orbit shift and, unless the value is vertical, zero-point energy. A member may never have been made. Each ion has the lowest form that any start reached. Other isomers weren't searched for, and may lie lower. The check that follows covers only the members that are marked as within it. On 16 measured thresholds of dissociative ionisation (of halomethanes, three hydrides and three carbonyls), ωB97M-V is off by a mean of 0.25 eV (2.1%), which passes the limit of 3% that was set beforehand, as do its trends."], "members": [{"member": "e⁻ + V(OH) → V⁺ + OH + 2 e⁻", "ωB97M-V": 10.92, "PBE0-D3(BJ)": 11.08, "r²SCAN-D4": 11.34, "B2GP-PLYP-D3(BJ)": 10.93, "CCSD(T)": 11.22}, {"member": "e⁻ + VO(OH) → VO⁺ + OH + 2 e⁻", "ωB97M-V": 11.76, "PBE0-D3(BJ)": 11.72, "r²SCAN-D4": 11.85, "B2GP-PLYP-D3(BJ)": 11.69, "CCSD(T)": 11.83}, {"member": "e⁻ + VO2(OH) → VO2⁺ + OH + 2 e⁻", "ωB97M-V": 13.23, "PBE0-D3(BJ)": 13.21, "r²SCAN-D4": 13.28, "B2GP-PLYP-D3(BJ)": 12.82, "CCSD(T)": 13.17}], "agreement": {"margin": 0.05, "all methods": {"on_each_member's_sign": {"agree": 3, "disagree": 0}, "on_each_pair's_order": {"agree": 3, "disagree": 0}}, "PBE0-D3(BJ) against ωB97M-V": {"on_each_member's_sign": {"agree": 3, "disagree": 0}, "on_each_pair's_order": {"agree": 3, "disagree": 0}, "mean_difference": 0.0333, "mean_absolute_difference_as_percent_of_the_mean_size": 0.6, "mean_absolute_difference_in_changes_between_members_as_percent_of_their_mean_size": 8.7}, "r²SCAN-D4 against ωB97M-V": {"on_each_member's_sign": {"agree": 3, "disagree": 0}, "on_each_pair's_order": {"agree": 3, "disagree": 0}, "mean_difference": 0.187, "mean_absolute_difference_as_percent_of_the_mean_size": 1.6, "mean_absolute_difference_in_changes_between_members_as_percent_of_their_mean_size": 16.0}, "B2GP-PLYP-D3(BJ) against ωB97M-V": {"on_each_member's_sign": {"agree": 3, "disagree": 0}, "on_each_pair's_order": {"agree": 3, "disagree": 0}, "mean_difference": -0.157, "mean_absolute_difference_as_percent_of_the_mean_size": 1.4, "mean_absolute_difference_in_changes_between_members_as_percent_of_their_mean_size": 18.2}, "CCSD(T) against ωB97M-V": {"on_each_member's_sign": {"agree": 3, "disagree": 0}, "on_each_pair's_order": {"agree": 3, "disagree": 0}, "mean_difference": 0.103, "mean_absolute_difference_as_percent_of_the_mean_size": 1.2, "mean_absolute_difference_in_changes_between_members_as_percent_of_their_mean_size": 15.6}}}, {"quantity": "the threshold at 0 K of dissociative attachment, with the electron on what remains, in eV", "methods_and_checks": ["A threshold is the least energy that an electron has to bring for the parts at rest, with no barrier or resonance calculated, and a negative one means that the step gives out energy. Single points in PySCF, in a triple-zeta basis with diffuse functions (quadruple zeta for CCSD(T)), on ωB97X-D3(BJ) structures, with a shared spin–orbit shift and, unless the value is vertical, zero-point energy. A member may never have been made. Each ion has the lowest form that any start reached. Other isomers weren't searched for, and may lie lower. Thresholds of attachment aren't checked against measurements."], "members": [{"member": "e⁻ + V(OH) → V⁻ + OH", "ωB97M-V": 3.84, "PBE0-D3(BJ)": 3.92, "r²SCAN-D4": 4.05, "B2GP-PLYP-D3(BJ)": 3.92, "CCSD(T)": 3.99}, {"member": "e⁻ + VO(OH) → VO⁻ + OH", "note": "In the reference determinant of CCSD(T), VO⁻ is a mixture of spins (⟨S²⟩ is 2.18, against 2.00 for a pure triplet), which makes CCSD(T) and B2GP-PLYP-D3(BJ) less sure.", "ωB97M-V": 3.42, "PBE0-D3(BJ)": 3.33, "r²SCAN-D4": 3.4, "B2GP-PLYP-D3(BJ)": 3.5, "CCSD(T)": 3.35}, {"member": "e⁻ + VO2(OH) → VO2⁻ + OH", "note": "ωB97M-V is 0.44 eV from CCSD(T) for this value, so the main value is unsure. CCSD(T) is unsure, since its triples move it by 0.78 eV for this value.", "ωB97M-V": 2.53, "PBE0-D3(BJ)": 2.46, "r²SCAN-D4": 2.75, "B2GP-PLYP-D3(BJ)": 3.28, "CCSD(T)": 2.97}], "agreement": {"margin": 0.05, "all methods": {"on_each_member's_sign": {"agree": 3, "disagree": 0}, "on_each_pair's_order": {"agree": 3, "disagree": 0}}, "PBE0-D3(BJ) against ωB97M-V": {"on_each_member's_sign": {"agree": 3, "disagree": 0}, "on_each_pair's_order": {"agree": 3, "disagree": 0}, "mean_difference": -0.0267, "mean_absolute_difference_as_percent_of_the_mean_size": 2.5, "mean_absolute_difference_in_changes_between_members_as_percent_of_their_mean_size": 13.0}, "r²SCAN-D4 against ωB97M-V": {"on_each_member's_sign": {"agree": 3, "disagree": 0}, "on_each_pair's_order": {"agree": 3, "disagree": 0}, "mean_difference": 0.137, "mean_absolute_difference_as_percent_of_the_mean_size": 4.6, "mean_absolute_difference_in_changes_between_members_as_percent_of_their_mean_size": 18.3}, "B2GP-PLYP-D3(BJ) against ωB97M-V": {"on_each_member's_sign": {"agree": 3, "disagree": 0}, "on_each_pair's_order": {"agree": 3, "disagree": 0}, "mean_difference": 0.303, "mean_absolute_difference_as_percent_of_the_mean_size": 9.3, "mean_absolute_difference_in_changes_between_members_as_percent_of_their_mean_size": 51.1}, "CCSD(T) against ωB97M-V": {"on_each_member's_sign": {"agree": 3, "disagree": 0}, "on_each_pair's_order": {"agree": 3, "disagree": 0}, "mean_difference": 0.173, "mean_absolute_difference_as_percent_of_the_mean_size": 6.7, "mean_absolute_difference_in_changes_between_members_as_percent_of_their_mean_size": 38.9}}}]}